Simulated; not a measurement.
{"formula": "Sc4IrGa12", "space_group": "Im-3m", "property": "relaxed structure and formation energy", "method": {"name": "r²SCAN", "program": "dft", "known_error": "On alloys and other crystals with few anions or none in our tests, it missed measured formation enthalpies by 0.05 eV per atom and volumes by 1.5% on average. Its competing phases and elements may have used any of our builds. Put on one zero, their energies agreed within 0.13 meV per atom in nine of ten, but about one magnetic run in fifty ended in another state."}, "notes": ["A learned potential took the relaxation's first steps, and DFT finished it. No distortion of lower symmetry was looked for, except any that an order of spins or orbitals brings, so the crystal may be unstable against one.", "The values with spin–orbit coupling rest on a further run, with no atom moved. All the others leave it out.", "The hull is built from a list of measured and predicted phases of these elements, in the same method. Most of those were relaxed by a learned potential and then loosely by DFT, which in a few left the potential's cell as it was.", "In our tests the cohesive energies of 22 transition metals missed by 0.4 eV per atom on average, and a compound carries its elements' errors in proportion.", "The states at the Fermi level are averaged over about 0.1 eV.", "A label such as Ga1 counts that element's sites, in the structure's order.", "The formation energy is relative to hcp Sc (ferromagnetic in r²SCAN, unlike the real metal; the moments lower that metal by about 40 meV per Sc atom), fcc Ir and α-Ga.", "Our list of phases has no other structure of this formula, so none was compared."], "values": {"formation_energy_eV_per_atom": -0.564, "energy_above_hull_meV_per_atom": 14, "cohesive_energy_eV_per_atom": 3.93, "band_gap_eV": 0.0, "states_at_fermi_level_per_eV_per_atom": 0.27, "unenhanced_sommerfeld_coefficient_mJ_per_K2_per_mol_of_atoms": 0.63, "density_g_per_cm3": 6.97, "volume_Å3_per_atom": 16.95, "magnetic_order": "none", "formation_energy_with_spin_orbit_eV_per_atom": -0.562, "band_gap_with_spin_orbit_eV": 0.0, "states_at_fermi_level_with_spin_orbit_per_eV_per_atom": 0.26, "dimensions_of_bonding": 3, "is_polar": false, "nearest_neighbours_Å": {"Ir–Ga": 2.45, "Ga–Ga": 2.69, "Sc–Ga": 2.94}, "neighbours": {"Sc": "12 Ga (6 at 2.94 and 6 at 2.96 Å) [cuboctahedron]", "Ir": "6 Ga at 2.45 Å [octahedron]", "Ga1": "8 Ga (4 at 2.69 and 4 at 2.94 Å) and 4 Sc at 2.94 Å [cuboctahedron]", "Ga2": "1 Ir at 2.45 Å, 4 Ga at 2.69 Å and 4 Sc at 2.96 Å"}, "shortest_distances_of_other_pairs_Å": {"Sc–Ir": 3.6}, "lowest_mixture_of_other_formulas": [{"formula": "ScGa3", "space_group": "Pm-3m", "share_of_atoms": 0.674, "formation_energy_eV_per_atom": -0.513, "structure_is_from": "the Materials Project"}, {"formula": "Sc2Ir3Ga9", "space_group": "Cmcm", "share_of_atoms": 0.22, "formation_energy_eV_per_atom": -0.663, "structure_is_by_analogy": true}, {"formula": "Sc3IrGa5", "space_group": "P-62m", "share_of_atoms": 0.106, "formation_energy_eV_per_atom": -0.812, "structure_is_by_analogy": true}], "energy_above_that_mixture_meV_per_atom": 14}, "structure": {"cell": {"a": 8.321}, "sites": [["Sc", "8c", 0.25, 0.25, 0.25], ["Ir", "2a", 0, 0, 0], ["Ga", "12d", 0.25, 0, 0.5], ["Ga", "12e", 0.2942, 0, 0]], "relaxed_in": "r²SCAN", "before_relaxation": {"source": "a calculated one from the Alexandria database", "space_group": "Im-3m", "cell": {"a": 8.398}, "sites": [["Sc", "8c", 0.25, 0.25, 0.25], ["Ir", "2a", 0, 0, 0], ["Ga", "12d", 0.25, 0, 0.5], ["Ga", "12e", 0.2937, 0, 0]]}}, "notes_on_the_results": {"notes": ["The relaxed crystal is itself among the listed phases, one from Alexandria.", "No moments survive from a start with parallel spins."]}, "run_times": {"relaxation_and_ground_state": ["The learned potential PET-MAD, first guess at the structure, which DFT may not use (17 atoms): 15 s on 4 vCPUs (Intel Xeon).", "r²SCAN single point, 4 runs (17 atoms): from 9 s (5×5×5 k-mesh, light settings) to 15 s (7×7×7 k-mesh) on 4 vCPUs (AMD EPYC), summing to 52 s.", "r²SCAN relaxation (17 atoms, 5×5×5 k-mesh, 5 steps): 8 s on 16 vCPUs (AMD EPYC).", "r²SCAN single point with band energies (17 atoms, 6×6×6 k-mesh, bands at 47 k-points): 10 s on 16 vCPUs (AMD EPYC).", "r²SCAN single point with density of states (17 atoms, 4×4×4 k-mesh, 8×8×8 k-mesh for the density of states): 19 s on 4 vCPUs (AMD EPYC).", "r²SCAN+SOC single point with density of states (17 atoms, 4×4×4 k-mesh, 8×8×8 k-mesh for the density of states): 14 s on 16 vCPUs (AMD EPYC).", "Together these used 14 vCPU-minutes."]}}